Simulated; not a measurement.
{"series": "CH2CHNH2*, on the clean faces of conductors", "what_changes": "the face", "about": "These values are gathered from the members' own records, and the series may have further members that aren't given here. A pair of members is compared in the methods that have both. The methods disagree on it if two put it in opposite orders, each by more than any stated margin, and it's otherwise too close to tell if one is within that margin. Signs are counted likewise. A percentage is null where the mean size is within the margin. Agreement between methods doesn't show that they're right.", "quantities": [{"quantity": "the energy of CH2CHNH2(g) → CH2CHNH2*, in eV", "methods_and_checks": ["Plane-wave PAW DFT. rev-vdW-DF2 made the structures and vibrations, from starts that learned potentials proposed, and r²SCAN+rVV10, optB88-vdW and RPBE are single points on those structures. optB88-vdW is close kin to rev-vdW-DF2, so their agreement shows little, and RPBE has no dispersion, so it binds large fragments too weakly. A star marks what is adsorbed. Each fragment is alone in its cell on a clean face, where a film that grows is crowded and rough. Energies are electronic, with no zero-point energy unless they say so. Against 9 binding energies of H, O and small molecules on Ru, Rh and Ir, derived from measurements, the mean absolute error was 0.33 eV (29% of the mean size) in rev-vdW-DF2, 0.49 (43%) in r²SCAN+rVV10, 0.33 (29%) in optB88-vdW and 0.29 (25%) in RPBE. In rev-vdW-DF2, all of them were too strong. RPBE's error is mostly that of NH₃ and two alkanes, which it binds too weakly or not at all. In rev-vdW-DF2, 7 differences between them of over 0.2 eV (0.61 on average) were 25% off, and 100% had the right sign. So rev-vdW-DF2 missed our pass mark (0.2 eV and 25%, with differences under 50% off and 85% right in sign). Trends between faces are barely tested. No measured case had a halogen, a precursor or a large ligand, or was on Mo or a compound."], "members": [{"member": "CoSi₂(110)", "rev-vdW-DF2": -1.54, "r²SCAN+rVV10": -1.8, "optB88-vdW": -1.55, "RPBE": -0.64}, {"member": "NiAl(100)", "rev-vdW-DF2": -2.59, "r²SCAN+rVV10": -2.82, "optB88-vdW": -2.64, "RPBE": -1.74}, {"member": "NiAl(110)", "rev-vdW-DF2": -0.86, "r²SCAN+rVV10": -1.1, "optB88-vdW": -0.8, "RPBE": 0.04}, {"member": "NiSi(010)", "rev-vdW-DF2": -2.4, "r²SCAN+rVV10": -2.82, "optB88-vdW": -2.34, "RPBE": -1.35}, {"member": "NiSi₂(111)", "rev-vdW-DF2": -1.08, "r²SCAN+rVV10": -1.25, "optB88-vdW": -1.09, "RPBE": -0.26}, {"member": "Ni₂Al₃(10-11)", "rev-vdW-DF2": -2.29, "r²SCAN+rVV10": -2.48, "optB88-vdW": -2.35, "RPBE": -1.54}], "agreement": {"margin": 0.05, "all methods but RPBE": {"on_each_member's_sign": {"agree": 6, "disagree": 0}, "on_each_pair's_order": {"agree": 13, "disagree": 0, "too_close_to_tell": 2}}, "all methods": {"on_each_member's_sign": {"agree": 5, "disagree": 0, "too_close_to_tell": 1}, "on_each_pair's_order": {"agree": 13, "disagree": 1, "too_close_to_tell": 1}}, "r²SCAN+rVV10 against rev-vdW-DF2": {"on_each_member's_sign": {"agree": 6, "disagree": 0}, "on_each_pair's_order": {"agree": 14, "disagree": 0, "too_close_to_tell": 1}, "mean_difference": -0.252, "mean_absolute_difference_as_percent_of_the_mean_size": 14.0, "mean_absolute_difference_in_changes_between_members_as_percent_of_their_mean_size": 11.0}, "optB88-vdW against rev-vdW-DF2": {"on_each_member's_sign": {"agree": 6, "disagree": 0}, "on_each_pair's_order": {"agree": 14, "disagree": 0, "too_close_to_tell": 1}, "mean_difference": -0.00167, "mean_absolute_difference_as_percent_of_the_mean_size": 2.3, "mean_absolute_difference_in_changes_between_members_as_percent_of_their_mean_size": 7.0}, "RPBE against rev-vdW-DF2": {"on_each_member's_sign": {"agree": 5, "disagree": 0, "too_close_to_tell": 1}, "on_each_pair's_order": {"agree": 14, "disagree": 1}, "mean_difference": 0.878, "mean_absolute_difference_as_percent_of_the_mean_size": 49.0, "mean_absolute_difference_in_changes_between_members_as_percent_of_their_mean_size": 13.4}}}]}